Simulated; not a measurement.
{"formula": "LiSrMgSn2", "space_group": "I-4m2", "property": "electric field gradients and quadrupole couplings", "method": {"name": "r²SCAN", "program": "dft", "known_error": "In our tests on 74 crystals, 83 quadrupole couplings of various elements lay typically 10% from the measured ones, and within 25% four times in five, though small ones can be far off."}, "notes": ["The gradients are for atoms at rest. Vzz is the tensor's principal value of largest size. A coupling is the size of eQVzz/h, for the isotope's tabulated quadrupole moment Q (Stone, IAEA, INDC(NDS)-0833, 2021).", "Spin–orbit coupling is left out, which can move the gradients at and beside Sn. In our tests it moved some heavy elements' by next to nothing, and Bi's in Bi₂Se₃ by over half."], "caution": "Some of these results are doubtful; see the notes after them.", "structure": {"cell": {"a": 4.669, "c": 12.394}, "sites": [["Li", "2a", 0, 0, 0], ["Sr", "2c", 0, 0.5, 0.25], ["Mg", "2b", 0, 0, 0.5], ["Sn", "4f", 0, 0.5, 0.6363]], "relaxed_in": "r²SCAN", "starting_structure": "a calculated one from the Alexandria database"}, "values": {"sites": {"Li": {"Vzz_1e21_V_per_m2": -0.08, "asymmetry": 0.0, "isotope": "7Li", "quadrupole_coupling_size_MHz": 0.08, "highest_NQR_line_MHz": 0.04}, "Sr": {"Vzz_1e21_V_per_m2": 2.28, "asymmetry": 0.0, "isotope": "87Sr", "quadrupole_coupling_size_MHz": 16.8, "highest_NQR_line_MHz": 2.8}, "Mg": {"Vzz_1e21_V_per_m2": -0.7, "asymmetry": 0.0, "Vzz_axis": "along c", "isotope": "25Mg", "quadrupole_coupling_size_MHz": 3.35, "highest_NQR_line_MHz": 1.01}, "Sn": {"Vzz_1e21_V_per_m2": 9.16, "asymmetry": 0.16}}}, "ground_state": {"method": "r²SCAN", "program": "dft", "energy_above_hull_meV_per_atom": 0, "magnetic_order": "none"}, "notes_on_the_results": {"notes": ["At Li, Sr and Sn, a coarser mesh of k-points may change the gradient by up to a quarter, or by 0.04 × 10²¹ V/m² where it is small."]}, "run_times": {"this_property": ["r²SCAN single point with electric field gradients, 2 runs (5 atoms): 25 s (1,600 k-points) and 56 s (3,087 k-points) on 4 vCPUs (Intel Xeon)."]}}